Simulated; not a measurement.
{"material": "amorphous B₆₁Si₂₃Y₁₆ oxide", "nominal_atomic_percent": {"B": 23.33, "O": 61.76, "Si": 8.8, "Y": 6.12}, "how_its_cells_were_made": "The learned potential PET-MAD-S 1.6 cooled 6 melts of about 102 atoms (starting temperature 3600 to 4400 K) at 99 to 120 K/ps, with its pressure corrected to DFT's, to 45% of their starting temperature, and then to 300 K in a few ps. VASP, in r²SCAN+rVV10 without spin, then relaxed each glass's atoms and volume at 0 K. Springs kept the hot anions from pairing. So fast a quench leaves more disorder than a real glass has, and the composition may really crystallise or unmix.", "caution": "Some of these results are doubtful; see the notes after them.", "cell": "Number 2 of 6. One cell's values scatter about the glass's.", "atoms_in_the_cell": {"B": 24, "O": 63, "Si": 9, "Y": 6}, "structure": {"method": "A learned potential's quench, last relaxed in r²SCAN+rVV10 by our DFT code.", "cubic_cell_side_angstrom": 10.798, "positions_angstrom": {"B": [[7.17, 10.01, 0.37], [5.49, 6.04, 7.68], [2.52, 8.39, 3.18], [10.42, 7.56, 10.23], [2.03, 8.31, 6.99], [8.52, 5.71, 2.64], [1.0, 1.83, 7.05], [0.19, 9.94, 10.57], [3.74, 5.46, 9.24], [0.14, 0.26, 1.9], [2.62, 3.08, 8.96], [5.66, 8.31, 8.25], [2.41, 10.5, 7.37], [4.68, 7.75, 2.32], [6.67, 8.58, 5.95], [8.69, 2.91, 3.88], [5.66, 4.08, 10.76], [9.86, 3.68, 1.97], [3.74, 2.01, 3.32], [9.02, 9.71, 3.07], [1.2, 2.42, 2.56], [2.87, 2.54, 5.36], [6.28, 6.15, 3.51], [3.39, 6.55, 0.51]], "O": [[10.39, 2.0, 7.1], [7.92, 7.93, 6.08], [9.78, 7.79, 9.0], [3.81, 10.29, 0.23], [8.14, 3.65, 6.83], [10.59, 10.29, 9.3], [5.93, 2.8, 10.36], [1.52, 5.43, 4.55], [7.03, 0.38, 0.79], [6.17, 4.53, 1.12], [3.23, 6.58, 9.94], [0.75, 1.12, 2.74], [3.53, 3.76, 5.55], [5.38, 5.47, 4.22], [5.43, 0.56, 9.17], [1.95, 7.13, 6.27], [1.43, 0.47, 6.94], [1.6, 2.67, 8.17], [5.93, 8.88, 7.05], [4.08, 0.99, 2.33], [9.7, 2.97, 4.79], [4.16, 5.81, 7.84], [8.31, 6.21, 1.34], [7.79, 9.23, 2.69], [4.78, 3.0, 3.3], [0.19, 8.6, 0.13], [9.81, 10.32, 2.18], [3.57, 2.32, 9.55], [0.45, 3.41, 2.08], [10.43, 4.68, 6.86], [6.51, 0.55, 3.59], [3.44, 1.52, 4.67], [9.46, 3.9, 0.58], [4.31, 7.58, 0.94], [5.9, 7.06, 2.52], [2.56, 9.54, 2.45], [4.86, 8.85, 9.17], [1.23, 8.42, 8.08], [9.58, 4.91, 2.82], [7.65, 5.99, 3.66], [2.97, 10.64, 8.6], [2.5, 2.77, 2.87], [7.38, 3.06, 4.14], [8.12, 5.56, 9.69], [9.87, 9.39, 6.86], [7.23, 8.82, 10.71], [2.77, 9.36, 6.6], [9.41, 9.53, 4.37], [6.13, 7.03, 8.53], [8.95, 2.63, 2.53], [2.98, 5.64, 1.36], [5.11, 9.33, 2.41], [1.58, 2.58, 5.87], [10.29, 7.2, 5.36], [2.69, 4.47, 9.01], [3.62, 7.56, 3.26], [1.36, 8.07, 3.81], [5.0, 5.0, 9.94], [6.19, 8.94, 4.75], [10.48, 6.3, 10.7], [5.39, 2.75, 7.62], [0.61, 0.11, 0.62], [6.31, 5.5, 6.8]], "Si": [[1.05, 6.91, 4.89], [10.55, 9.06, 8.26], [4.25, 10.31, 9.49], [6.44, 9.81, 3.4], [3.84, 10.32, 1.83], [5.13, 2.16, 9.05], [9.66, 3.26, 6.4], [9.15, 5.38, 0.13], [9.38, 8.53, 5.59]], "Y": [[6.57, 2.24, 2.16], [5.89, 3.59, 5.64], [1.9, 4.68, 6.82], [8.44, 5.69, 7.51], [3.38, 4.85, 3.3], [6.39, 6.72, 0.16]]}}, "density": {"method": "The volume that VASP's r²SCAN+rVV10 gave after the learned potential's quench.", "known_error": "It was 4% from the measured density (root mean square) in 45 oxide glasses and dense films.", "g_per_cm3": 2.71}, "thermal_conductivity": {"method": "Calculated by the harmonic theory of Allen and Feldman, in r²SCAN+rVV10 without spin, by our plane-wave PAW DFT code. That relaxed the cell's atoms again at its volume, to 0.003 eV/Å, and found its force constants by perturbation theory, at 500 eV and Γ. They were interpolated to 4×4×4 wavevectors, with the long-ranged forces of the Born charges. A mode's diffusivity sums its couplings to the others by the heat flux, and we gave that sum's delta function a Gaussian's standard deviation of 1.7 meV, which is four spacings of the lower half of the modes. The modes have Bose–Einstein statistics, and the structure is frozen at every temperature. Anharmonicity, the long free paths of sound waves, any electrons' heat and a film's interfaces are left out.", "known_error": "It usually reads low, and it failed its check on films. For about 55 bulk oxide glasses at room temperature, it gave a median 0.8 of the measured value, and 0.65 to 1.1 for eight in ten. About a quarter of those were measured as diffusivities, which we multiplied by our own heat capacities. For 19 oxide and nitride films the median was 0.8 too, but that range was 0.5 to 1.6, and it predicted the changes between one laboratory's films no better than assuming none. In–Zn and In–Ga–Zn oxides read 0.45 to 0.75, and no oxide of Hf or Zr could be checked. Other temperatures are nearly unchecked, and the cold values can be much lower still, as Si₃N₄'s was at 100 K.", "at_300_k_w_per_m_k": 0.612, "along_x_y_and_z_at_300_k_w_per_m_k": [0.567, 0.564, 0.704], "by_temperature_w_per_m_k": {"100 K": 0.313, "150 K": 0.423, "200 K": 0.503, "250 K": 0.564, "300 K": 0.612, "400 K": 0.682, "500 K": 0.731, "600 K": 0.765}}, "dielectric_response": {"method": "Perturbation theory in r²SCAN+rVV10 by our DFT code, on a shifted 2×2×2 mesh, with the ions' part from the harmonic modes at Γ. One soft mode can dominate that part in a cell.", "known_error": "These weren't themselves checked against measurements. In 356 oxide cells both constants were a median 2% above those of a method in VASP, whose static constant erred by about 25% against measured oxides. That one was 1.6 to 1.8 times too high for five of nine films with much La or Zr, and only 0.4 to 0.6 of the four highest measured constants, those of Nb₂O₅, SrTa₂O₆, LaLuO₃ and a bismuth borate.", "electronic_dielectric_constant": 2.51, "static_dielectric_constant": 5.61, "mean_born_charges_e": {"B": 2.25, "O": -1.66, "Si": 3.23, "Y": 3.58}}, "notes_on_the_results": {"caution": ["In this cell, as last relaxed in r²SCAN+rVV10 by our DFT code, boron has only two neighbours within 2 Å at 1 of 24 sites. The learned potential's fast quench often leaves such atoms, which a real glass needn't have. In r²SCAN+rVV10, cells with them typically have a harmonic mode at 1,800 to 2,100 cm⁻¹, which cells without them lack."]}, "run_times": ["r²SCAN+rVV10 relaxation, perturbation theory with a field and Allen–Feldman sums in our DFT code (102 atoms): 365 s on 16 vCPUs (AMD EPYC)."]}